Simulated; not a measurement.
{"formula": "CuAl2Cr3S8", "space_group": "R3m", "property": "effective masses", "method": {"name": "r²SCAN without spin–orbit coupling or phonons, as the bare bands' conductivity masses, averaged over each edge's carriers at 300 K", "program": "The DFT code and BoltzTraP2 26.3.1", "known_error": "We have no test on magnets, whose masses depend strongly on the functional."}, "notes": ["A carrier's mass is the harmonic mean over directions.", "The distance to the next band is the least at one k-point, among the states within 0.1 eV of the edge.", "The masses are averaged over magnetic domains.", "The moments are held in their order, which a real crystal may have lost at 300 K. Another order, even of nearly the same energy, can halve or double a heavy mass.", "The remaining notes are on the crystal's structure and ground state.", "r²SCAN can choose the wrong magnetic order, or give one to a crystal that really has none."], "caution": "Some of these results are doubtful; see the notes after them.", "structure": {"cell": {"a": 7.019, "c": 17.247}, "sites": [["Cu", "3a", 0, 0, 0], ["Al", "3a", 0, 0, 0.2509], ["Al", "3a", 0, 0, 0.6333], ["Cr", "9b", 0.1707, 0.8293, 0.4584], ["S", "3a", 0, 0, 0.3826], ["S", "3a", 0, 0, 0.8678], ["S", "9b", 0.1571, 0.8429, 0.713], ["S", "9b", 0.1775, 0.8225, 0.2082]], "relaxed_in": "r²SCAN", "starting_structure": "a calculated one from the Materials Project"}, "values": {"electron_mass_mₑ": 1.0, "electron_density_of_states_mass_mₑ": 1.6, "effective_density_of_conduction_states_at_300_K_per_cm3": 5.3e+19, "distance_to_the_next_conduction_band_of_its_spin_eV": 0.05, "hole_mass_mₑ": 1.9, "hole_masses_by_direction_mₑ": {"in the ab plane": 1.6, "along c": 2.9}, "hole_density_of_states_mass_mₑ": 2.8, "effective_density_of_valence_states_at_300_K_per_cm3": 1.2e+20, "distance_to_the_next_valence_band_of_its_spin_eV": 0.0}, "ground_state": {"method": "r²SCAN", "program": "dft", "energy_above_hull_meV_per_atom": 0, "magnetic_order": "antiferromagnetic"}, "notes_on_the_results": {"notes": ["HSE06 puts a band edge in another valley, so the masses may differ from these.", "The magnetic cell is twice as large as the crystal's primitive cell. That folds the bands, so the next band can be the same one, brought from another wavevector.", "The remaining notes are on the crystal's structure and ground state.", "Without a U, the gap in r²SCAN of a compound with moments on an open d shell can be several times too narrow."]}, "run_times": {"this_property": ["r²SCAN single point with band energies, 5 runs (28 atoms, 108 k-points, spin-polarised): from 75 s (bands at 39 k-points) to 5.2 min (bands at 265 k-points) on 16 vCPUs, summing to 17 min.", "BoltzTraP2, band interpolation and Boltzmann transport (28 atoms, 18 bands, 525 irreducible k-points): 9 s on 4 vCPUs (AMD EPYC).", "Together these used 4.5 vCPU-hours."]}}